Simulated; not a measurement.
{"formula": "Sc2PtCuGa4", "space_group": "Amm2", "property": "surface energy and work function", "of": {"face": "(1 0 0)", "terminations": ["Ga, with ScCu at 1.26 Å beneath it as cut", "Ga, with ScPt at 1.33 Å beneath it as cut"]}, "method": {"name": "r²SCAN on a slab", "program": "dft", "known_error": "In our r²SCAN tests, work functions were 0.2 eV too low on average and up to 0.7 (37 faces of 16 crystals), and five elements' mean surface energies within 21% of measurement; compounds' are untested."}, "notes": ["The surface stress is rough: in our test on one face of a metal, it went from 0.8 to 1.9 N/m with the mesh and the thickness.", "The slab's two sides differ, so its energy and stress are their means, and any pair of numbers is in the order of the terminations.", "The slab is bare and stoichiometric. A learned potential (PET-OMat) chose its cut and starting positions, from which r²SCAN relaxed it, with its middle held. A reconstruction may have been missed, and no other thickness was tried.", "The values leave out spin–orbit coupling."], "structure": {"cell": {"a": 6.433, "b": 4.174, "c": 9.735}, "sites": [["Sc", "2a", 0, 0, 0], ["Sc", "2b", 0.5, 0, 0.1639], ["Pt", "2a", 0, 0, 0.2863], ["Cu", "2b", 0.5, 0, 0.8799], ["Ga", "4c", 0.2068, 0, 0.712], ["Ga", "4c", 0.3045, 0, 0.4547]], "relaxed_in": "r²SCAN", "starting_structure": "a calculated one from the Open Quantum Materials Database", "slab": {"atoms": 16, "thickness_A": 12.9, "surface_cell": {"a": 4.17, "b": 5.3, "gamma": 66.8}}}, "values": {"mean_surface_energy_J_per_m2": 1.68, "work_function_eV": [4.32, 4.22], "mean_tensile_surface_stress_averaged_over_directions_N_per_m": 1.8, "outer_atoms_move_out_from_slab_middle_A": [{"Ga": -0.08}, {"Ga": -0.08}]}, "ground_state": {"method": "r²SCAN", "program": "dft", "energy_above_hull_meV_per_atom": 10, "magnetic_order": "none"}, "notes_on_the_results": {"notes": ["The cut breaks 19.7 Sc–Ga (2.85 to 2.90 Å), 4.9 Cu–Ga (2.50 Å), 4.9 Ga–Ga (2.58 Å), 4.9 Pt–Ga (2.55 Å) and 4.9 Sc–Sc (3.59 Å) bonds per nm², for the two new faces together.", "Another cut of this face gives 1.66 J/m²."]}, "run_times": {"this_property": ["The learned potential PET-OMat, first guess at the structure, which DFT may not use (8 atoms): 7 s on 4 vCPUs (Intel Xeon).", "The learned potential PET-OMat, screening and relaxations of candidate slabs, 3 runs (at most 112 atoms): from 38 s (1 face) to 4.8 min (13 faces) on 16 vCPUs, summing to 6.2 min.", "r²SCAN relaxation in a fixed cell, 6 runs (cell with vacuum): from 30 s (24 atoms, 54 k-points, 5 steps) to 3.4 min (48 atoms, 25 k-points, 5 steps) on 16 vCPUs (Intel Xeon), summing to 8.0 min.", "r²SCAN single point, 11 runs: from 20 s (8 atoms, 1,638 k-points) to 3.5 min (48 atoms, 49 k-points, cell with vacuum) on 16 vCPUs, summing to 14 min.", "Together these used 7.6 vCPU-hours.", "These runs were for 6 cuts of its faces together."]}}